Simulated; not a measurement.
{"molecule": "RuMeCl2", "what": "How dichloro(methyl)ruthenium ionises, takes up an electron and breaks into ions, in the gas", "formula": "CH3Cl2Ru", "ligands": {"Me": "methyl"}, "about": "Each species is calculated as one molecule in vacuum, in its lowest form found. Molecules are chosen to fill series, and some have never been made.", "series": ["The ions of MMeCl2, in the gas", "The ions of RuCl2X, in the gas", "The ions of RuMe₃₋ₙClₙ, in the gas", "The ions of RuMeClₙ, in the gas", "Ions by the loss of Me from MMeCl2, in the gas", "Ions by the loss of X from RuCl2X, in the gas", "Ions by the loss of Me from RuMeClₙ, in the gas", "Ions by the loss of Cl from MMeCl2, in the gas", "Ions by the loss of Cl from RuCl2X, in the gas", "Ions by the loss of Cl from RuMeClₙ, in the gas"], "method": {"program": "PySCF 2.15.1, with density fitting. Our own code converges most of its orbitals, by direct minimisation, moves the atoms, and does some of its sums in a faster order.", "structures": "Relaxed in ωB97X-D3(BJ) and def2-TZVP (def2-SVP on C and H past 12 atoms), with core potentials beyond Kr, and with diffuse s and p functions for an anion. Differences of its forces gave the harmonic vibrations. Hirshfeld's charges and spins rest on spherical, spin-restricted Hartree–Fock atoms in their ground configurations, with fractional fillings.", "search": "A neutral's shapes, conformers and spins were searched with the learned potential OrbMol-v2, and then with DFT. Each ion was relaxed in its likely spins, first in def2-SVP, from the neutral's structure, from forms that the potential proposed and, with up to 8 atoms, from stretched and bent ones. It's the lowest form that any start reached, even if its bonds changed. Other isomers weren't searched for, and may lie lower.", "energies": "Differences of single points on those structures, with all electrons and scalar relativity (X2C), in x2c-TZVPPall with diffuse s, p and d functions (on H, x2c-TZVPall with a diffuse s). Each electronic state is the lowest found in ωB97X-D3(BJ), and the other methods start from it. Open shells are unrestricted, and so is a singlet where that was found to lower it. The main method is ωB97M-V, whose VV10 term is added after convergence, and B2GP-PLYP is a double hybrid. Each species has the spin that is lowest in ωB97M-V, unless all three other functionals put another lower. PBE0, and r²SCAN more so, tend to spread a hole or an extra electron too widely, which makes such ions too stable. An anion counts only if it holds its electron, in ωB97M-V and at its own structure, since the energy of one that doesn't depends on the basis.", "CCSD(T)": "On BHandHLYP's determinant of the same state, in x2c-QZVPPall with diffuse s to f functions (on H, x2c-TZVPPall with diffuse s and p). The empty orbitals are cut to the natural ones with fillings over about 10⁻⁴, and MP2 adds the rest. The valence is correlated, with the outer core of groups 1 to 12 and the filled d shell of groups 13 and 14. It isn't extrapolated to a complete basis.", "shared_terms": "Every method's value includes the same spin–orbit shift, from two-component X2C with Boettger's screening, in a split-valence basis, with 30% exact and 70% non-collinear Slater exchange, whose spin part is scaled where a transition metal's spin would otherwise change. In tests that scaling itself lowered a state by up to 0.14 eV (2% of an ionisation energy), and which states had it isn't recorded. The shift can also miss much of a degenerate level's lowering, which matters most in small radicals of heavy metals. Adiabatic values and thresholds are for 0 K, with the same unscaled zero-point energies. Vertical ones have none. An affinity is positive where the anion lies below the neutral.", "neutrals_whose_search_was_refined_in_PBE0-D3(BJ)_in_dft": ["RuCl2", "CH3"]}, "checks_against_measurements": ["On 24 measured vertical ionisation energies of transition metals' compounds (d⁰ and d¹⁰ halides and oxides, metallocenes and two carbonyls), ωB97M-V is off by a mean of 0.22 eV (2.3%), which passes the limit of 5% that was set beforehand, as do its trends. It had no case like this one, so this counts as unchecked.", "On 23 measured adiabatic ionisation energies of transition metals' compounds (small oxides, carbonyls, Cp compounds and three monofluorides), ωB97M-V is off by a mean of 0.22 eV (2.9%), which passes the limit of 5% that was set beforehand, as do its trends. It had no case like this one, so this counts as unchecked.", "On 36 measured adiabatic electron affinities of transition metals' compounds (mostly oxides and carbonyls, with only two halides), ωB97M-V is off by a mean of 0.20 eV (9.8%), which passes the limit of 12% that was set beforehand, as do its trends. It had no case like this one, so this counts as unchecked.", "On 14 measured vertical detachment energies (two thirds of them of metal halides' closed-shell anions), ωB97M-V is off by a mean of 0.13 eV (2.7%), but that is too few to judge. It gave no value for 1 more. Its mean signed error is -2.0%, and its largest is 0.22 eV. Its differences between related molecules are 17% off, and 5 of the 5 that are clearly not zero have the right sign. The other methods' mean errors are PBE0-D3(BJ) 11.1% on 14, r²SCAN-D4 15.0% on 14, B2GP-PLYP-D3(BJ) 5.4% on 14, CCSD(T) 1.2% on 14.", "On 16 measured thresholds of dissociative ionisation (of halomethanes, three hydrides and three carbonyls), ωB97M-V is off by a mean of 0.25 eV (2.1%), which passes the limit of 3% that was set beforehand, as do its trends. It had no case like this one, so this counts as unchecked.", "Vertical affinities and the other thresholds have no check of their own."], "check_of_the_search": "120 of these molecules, of up to 25 atoms, were drawn at random and calculated again from other starts, with twice the search. Of 63 main-group ones, 59 kept their ionisation energies and adiabatic affinity within 0.05 eV (about 0.5% of an ionisation energy), and in 1 a value changed by over 0.2 eV or only one search found the ion. Of 57 with a transition metal, 54 kept their ionisation energies and adiabatic affinity within 0.05 eV (about 0.5% of an ionisation energy), and in none a value changed by over 0.2 eV or only one search found the ion.", "check_in_a_second_code": "Psi4 1.11 repeated ωB97M-V's single points for 56 small molecules drawn at random, from its own first guess and with no search for the electronic state. Of 99 adiabatic ionisation energies and affinities, 88 agree within 0.02 eV (about 0.2% of an ionisation energy, or 1% of an affinity), and 9 differ by over 0.1 eV. In 8 of those Psi4's total energies are the higher, as they would be if it stopped in a higher state. The median difference is 0.3 meV. ", "doubts": ["Some of these results are doubtful; see the notes after them."], "ionisation": {"vertical_ionisation_energy": {"eV": {"ωB97M-V": 9.44, "PBE0-D3(BJ)": 9.16, "r²SCAN-D4": 8.89, "B2GP-PLYP-D3(BJ)": 9.23, "CCSD(T)": 9.26}, "agreement": "They agree on its sign, and span 0.55 eV (6% of ωB97M-V's).", "of_which_eV": {"spin–orbit": 0.01}}, "adiabatic_ionisation_energy": {"eV": {"ωB97M-V": 9.22, "PBE0-D3(BJ)": 9.08, "r²SCAN-D4": 8.85, "B2GP-PLYP-D3(BJ)": 9.01, "CCSD(T)": 9.2}, "agreement": "They agree on its sign, and span 0.37 eV (4% of ωB97M-V's).", "of_which_eV": {"zero-point": 0.0, "spin–orbit": -0.05}}, "the_ion's_relaxation_from_the_neutral's_structure_in_ωB97M-V_eV": -0.16, "the_orbital_that_is_emptied_in_ωB97M-V": {"percent_on": {"Ru 4d": 93}, "rms_radius_Å": 1.2, "without_that_electron_it_is_a": "quintet"}}, "attachment": {"vertical_electron_affinity": {"eV": {"ωB97M-V": 2.45, "PBE0-D3(BJ)": 2.24, "r²SCAN-D4": 2.19, "B2GP-PLYP-D3(BJ)": 2.37, "CCSD(T)": 2.36}, "agreement": "They agree on its sign, and span 0.26 eV (11% of ωB97M-V's).", "of_which_eV": {"spin–orbit": 0.01}}, "adiabatic_electron_affinity": {"eV": {"ωB97M-V": 2.65, "PBE0-D3(BJ)": 2.38, "r²SCAN-D4": 2.32, "B2GP-PLYP-D3(BJ)": 2.51, "CCSD(T)": 2.5}, "agreement": "They agree on its sign, and span 0.33 eV (12% of ωB97M-V's).", "of_which_eV": {"zero-point": 0.04, "spin–orbit": 0.02}}, "anion's_vertical_detachment_energy": {"eV": {"ωB97M-V": 2.76, "PBE0-D3(BJ)": 2.52, "r²SCAN-D4": 2.45, "B2GP-PLYP-D3(BJ)": 2.66, "CCSD(T)": 2.63}, "agreement": "They agree on its sign, and span 0.31 eV (11% of ωB97M-V's).", "of_which_eV": {"spin–orbit": 0.02}}, "the_ion's_relaxation_from_the_neutral's_structure_in_ωB97M-V_eV": -0.16, "the_extra_electron's_orbital_in_the_relaxed_anion_in_ωB97M-V": {"percent_on": {"Ru 4d": 78, "Ru 5s": 10, "Cl 3p": 9}, "rms_radius_Å": 1.4, "without_that_electron_it_is_a": "quartet"}}, "breaking": {"a_threshold_is": "The least energy that an electron has to bring, for two parts at rest in their lowest forms. An ion can appear later than that, since no barrier or rate of breaking is calculated, and attachment happens only at the molecule's resonances, which aren't calculated either. A negative threshold means that the step gives out energy. To break a bond into neutrals or an ion pair, an electron usually has to excite the molecule first, which can take several eV more than the energy given. Only the breaks that are listed were calculated, and another, such as one within a ligand or the loss of H2 or HX, may need less.", "breaks": [{"parts": [{"species": "RuCl2", "name": "ruthenium dichloride", "spins": {"RuCl2": "quintet", "RuCl2⁺": "quartet", "RuCl2⁻": "quartet"}, "in_ωB97M-V_eV": {"adiabatic ionisation energy": 9.78, "adiabatic electron affinity": 2.74}}, {"species": "CH3", "name": "methyl radical", "spins": {"CH3": "doublet", "CH3⁺": "singlet", "CH3⁻": "singlet"}, "in_ωB97M-V_eV": {"adiabatic ionisation energy": 9.74, "adiabatic electron affinity": 0.05}}], "thresholds": [{"bond dissociation energy at 0 K": "RuMeCl2 → RuCl2 + CH3", "eV": {"ωB97M-V": 1.84, "PBE0-D3(BJ)": 1.9, "r²SCAN-D4": 1.95, "B2GP-PLYP-D3(BJ)": 1.89, "CCSD(T)": 1.91}, "agreement": "They agree on its sign, and span 0.11 eV (6% of ωB97M-V's).", "of_which_eV": {"zero-point": -0.18, "spin–orbit": -0.01}}, {"dissociative ionisation": "e⁻ + RuMeCl2 → RuCl2⁺ + CH3 + 2 e⁻", "eV": {"ωB97M-V": 11.62, "PBE0-D3(BJ)": 11.56, "r²SCAN-D4": 11.38, "B2GP-PLYP-D3(BJ)": 11.54, "CCSD(T)": 11.69}, "agreement": "They agree on its sign, and span 0.31 eV (3% of ωB97M-V's).", "of_which_eV": {"zero-point": -0.17, "spin–orbit": -0.11}, "dissociation_energy_of_RuMeCl2⁺_into_these_in_ωB97M-V_eV": 2.4}, {"dissociative ionisation": "e⁻ + RuMeCl2 → RuCl2 + CH3⁺ + 2 e⁻", "eV": {"ωB97M-V": 11.58, "PBE0-D3(BJ)": 11.9, "r²SCAN-D4": 12.11, "B2GP-PLYP-D3(BJ)": 11.67, "CCSD(T)": 11.72}, "agreement": "They agree on its sign, and span 0.53 eV (5% of ωB97M-V's).", "of_which_eV": {"zero-point": -0.13, "spin–orbit": -0.01}, "dissociation_energy_of_RuMeCl2⁺_into_these_in_ωB97M-V_eV": 2.36}, {"dissociative attachment": "e⁻ + RuMeCl2 → RuCl2⁻ + CH3", "eV": {"ωB97M-V": -0.9, "PBE0-D3(BJ)": -0.57, "r²SCAN-D4": -0.52, "B2GP-PLYP-D3(BJ)": -0.78, "CCSD(T)": -0.74}, "agreement": "They agree on its sign, and span 0.38 eV (42% of ωB97M-V's).", "of_which_eV": {"zero-point": -0.18, "spin–orbit": -0.02}, "dissociation_energy_of_RuMeCl2⁻_into_these_in_ωB97M-V_eV": 1.75}, {"dissociative attachment": "e⁻ + RuMeCl2 → RuCl2 + CH3⁻", "eV": {"ωB97M-V": 1.79, "PBE0-D3(BJ)": 1.98, "r²SCAN-D4": 2.08, "B2GP-PLYP-D3(BJ)": 1.94, "CCSD(T)": 1.86}, "agreement": "They agree on its sign, and span 0.29 eV (16% of ωB97M-V's).", "of_which_eV": {"zero-point": -0.21, "spin–orbit": -0.01}, "dissociation_energy_of_RuMeCl2⁻_into_these_in_ωB97M-V_eV": 4.44}, {"ion pair": "e⁻ + RuMeCl2 → RuCl2⁻ + CH3⁺ + e⁻", "eV": {"ωB97M-V": 8.84, "PBE0-D3(BJ)": 9.42, "r²SCAN-D4": 9.64, "B2GP-PLYP-D3(BJ)": 8.99, "CCSD(T)": 9.07}, "agreement": "They agree on its sign, and span 0.80 eV (9% of ωB97M-V's).", "of_which_eV": {"zero-point": -0.14, "spin–orbit": -0.02}}]}, {"parts": [{"species": "RuMeCl", "name": "chloro(methyl)ruthenium", "spins": {"RuMeCl": "quintet", "RuMeCl⁺": "quartet", "RuMeCl⁻": "quartet"}, "in_ωB97M-V_eV": {"adiabatic ionisation energy": 8.18, "adiabatic electron affinity": 2.2}}, {"species": "Cl", "name": "chlorine atom", "spins": {"Cl": "doublet", "Cl⁺": "triplet", "Cl⁻": "singlet"}, "in_ωB97M-V_eV": {"adiabatic ionisation energy": 12.99, "adiabatic electron affinity": 3.59}}], "thresholds": [{"bond dissociation energy at 0 K": "RuMeCl2 → RuMeCl + Cl", "eV": {"ωB97M-V": 3.6, "PBE0-D3(BJ)": 3.67, "r²SCAN-D4": 3.89, "B2GP-PLYP-D3(BJ)": 3.64, "CCSD(T)": 3.62}, "agreement": "They agree on its sign, and span 0.29 eV (8% of ωB97M-V's).", "of_which_eV": {"zero-point": -0.09, "spin–orbit": -0.05}}, {"dissociative ionisation": "e⁻ + RuMeCl2 → RuMeCl⁺ + Cl + 2 e⁻", "eV": {"ωB97M-V": 11.77, "PBE0-D3(BJ)": 11.78, "r²SCAN-D4": 11.87, "B2GP-PLYP-D3(BJ)": 11.8, "CCSD(T)": 11.83}, "agreement": "They agree on its sign, and span 0.10 eV (1% of ωB97M-V's).", "of_which_eV": {"zero-point": -0.06, "spin–orbit": -0.04}, "dissociation_energy_of_RuMeCl2⁺_into_these_in_ωB97M-V_eV": 2.55}, {"dissociative ionisation": "e⁻ + RuMeCl2 → RuMeCl + Cl⁺ + 2 e⁻", "eV": {"ωB97M-V": 16.58, "PBE0-D3(BJ)": 16.65, "r²SCAN-D4": 16.91, "B2GP-PLYP-D3(BJ)": 16.53, "CCSD(T)": 16.52}, "agreement": "They agree on its sign, and span 0.39 eV (2% of ωB97M-V's).", "of_which_eV": {"zero-point": -0.09, "spin–orbit": -0.02}, "dissociation_energy_of_RuMeCl2⁺_into_these_in_ωB97M-V_eV": 7.36}, {"dissociative attachment": "e⁻ + RuMeCl2 → RuMeCl⁻ + Cl", "eV": {"ωB97M-V": 1.4, "PBE0-D3(BJ)": 1.74, "r²SCAN-D4": 1.96, "B2GP-PLYP-D3(BJ)": 1.49, "CCSD(T)": 1.47}, "agreement": "They agree on its sign, and span 0.56 eV (40% of ωB97M-V's).", "of_which_eV": {"zero-point": -0.12, "spin–orbit": -0.06}, "dissociation_energy_of_RuMeCl2⁻_into_these_in_ωB97M-V_eV": 4.05}, {"dissociative attachment": "e⁻ + RuMeCl2 → RuMeCl + Cl⁻", "eV": {"ωB97M-V": 0.01, "PBE0-D3(BJ)": 0.15, "r²SCAN-D4": 0.32, "B2GP-PLYP-D3(BJ)": 0.13, "CCSD(T)": 0.1}, "agreement": "They leave its sign open, as one is within 0.05 eV of zero, and span 0.31 eV.", "of_which_eV": {"zero-point": -0.09, "spin–orbit": -0.01}, "dissociation_energy_of_RuMeCl2⁻_into_these_in_ωB97M-V_eV": 2.66}, {"ion pair": "e⁻ + RuMeCl2 → RuMeCl⁺ + Cl⁻ + e⁻", "eV": {"ωB97M-V": 8.19, "PBE0-D3(BJ)": 8.26, "r²SCAN-D4": 8.3, "B2GP-PLYP-D3(BJ)": 8.29, "CCSD(T)": 8.31}, "agreement": "They agree on its sign, and span 0.12 eV (1% of ωB97M-V's).", "of_which_eV": {"zero-point": -0.06, "spin–orbit": 0.0}}]}], "notes": ["In ωB97M-V the lowest dissociative ionisation here is e⁻ + RuMeCl2 → RuCl2 + CH3⁺ + 2 e⁻, at 11.58 eV. Another is lower in PBE0-D3(BJ), r²SCAN-D4, B2GP-PLYP-D3(BJ) and CCSD(T).", "In ωB97M-V the lowest dissociative attachment here is e⁻ + RuMeCl2 → RuCl2⁻ + CH3, at -0.90 eV. It's the lowest in the other methods too."]}, "structures": [{"species": "RuMeCl2", "spin": "quartet", "⟨S²⟩_in_ωB97M-V": 3.77, "spins_relaxed": ["doublet", "quartet", "sextet"], "starts_relaxed": {"by the learned potential": 58, "by DFT": 15}, "in_ωB97X-D3(BJ)": {"parts": [{"part": "Ru", "count": 1, "Hirshfeld_charge_e": 0.54, "Hirshfeld_spin": 2.56}, {"part": "Me", "count": 1, "distances_Å": {"Ru–C": 2.029}, "Hirshfeld_charge_e": -0.06, "Hirshfeld_spin": -0.02}, {"part": "Cl", "count": 2, "distances_Å": {"Ru–Cl": 2.224}, "Hirshfeld_charge_e": -0.24, "Hirshfeld_spin": 0.23}], "angles_degrees": {"C–Ru–Cl": [96, 100], "Cl–Ru–Cl": [164]}, "zero_point_energy_eV": 1.046, "harmonic_wavenumbers_cm⁻¹": "60 73 110 162 368 424 568 741 772 1258 1450 1456 3070 3168 3185", "atoms_Å": "Ru 0.000 0.000 0.000; C -1.038 -0.923 -1.479; H -1.475 -0.163 -2.126; H -0.354 -1.563 -2.038; H -1.815 -1.515 -0.995; Cl 1.304 1.203 -1.340; Cl -0.971 -0.901 1.789"}}, {"species": "RuMeCl2⁺", "spin": "triplet", "⟨S²⟩_in_ωB97M-V": 2.02, "spins_relaxed": ["singlet", "triplet", "quintet"], "electronic_energies_of_other_low_spins_over_this_one_eV": {"quintet": {"ωB97M-V": 0.07, "PBE0-D3(BJ)": -0.07, "r²SCAN-D4": -0.09, "B2GP-PLYP-D3(BJ)": 0.07}, "singlet": {"ωB97M-V": 0.31, "PBE0-D3(BJ)": 0.3, "r²SCAN-D4": 0.32, "B2GP-PLYP-D3(BJ)": 0.28, "note": "This is a mixture of spins (⟨S²⟩ is 1.00 in ωB97M-V), so the pure singlet's gap may differ much. It's probably about twice as large."}}, "starts_relaxed": {"by the learned potential": 66, "by DFT": 19}, "in_ωB97X-D3(BJ)": {"parts": [{"part": "Ru", "count": 1, "Hirshfeld_charge_e": 0.74, "Hirshfeld_spin": 1.57}, {"part": "Me", "count": 1, "distances_Å": {"Ru–C": 1.989}, "Hirshfeld_charge_e": 0.14, "Hirshfeld_spin": -0.03}, {"part": "Cl", "count": 2, "distances_Å": {"Ru–Cl": 2.106}, "Hirshfeld_charge_e": 0.06, "Hirshfeld_spin": 0.23}], "angles_degrees": {"C–Ru–Cl": [103, 104], "Cl–Ru–Cl": [111]}, "zero_point_energy_eV": 1.048, "harmonic_wavenumbers_cm⁻¹": "96 118 124 188 474 478 552 657 802 1265 1396 1427 3010 3103 3215", "atoms_Å": "Ru 0.000 0.000 0.000; C -0.987 -0.883 -1.485; H -1.749 -0.256 -1.938; H -0.186 -1.157 -2.186; H -1.402 -1.781 -1.006; Cl 0.824 1.712 -0.908; Cl -1.522 0.518 1.361"}}, {"species": "RuMeCl2⁻", "spin": "triplet", "⟨S²⟩_in_ωB97M-V": 2.01, "spins_relaxed": ["singlet", "triplet", "quintet"], "electronic_energies_of_other_low_spins_over_this_one_eV": {"singlet": {"ωB97M-V": 0.36, "PBE0-D3(BJ)": 0.37, "r²SCAN-D4": 0.39, "B2GP-PLYP-D3(BJ)": 0.41, "note": "This is a mixture of spins (⟨S²⟩ is 1.00 in ωB97M-V), so the pure singlet's gap may differ much. It's probably about twice as large."}, "quintet": {"ωB97M-V": 0.46, "PBE0-D3(BJ)": 0.43, "r²SCAN-D4": 0.44, "B2GP-PLYP-D3(BJ)": 0.47}}, "starts_relaxed": {"by the learned potential": 66, "by DFT": 19}, "in_ωB97X-D3(BJ)": {"parts": [{"part": "Ru", "count": 1, "Hirshfeld_charge_e": 0.17, "Hirshfeld_spin": 1.84}, {"part": "Me", "count": 1, "distances_Å": {"Ru–C": 2.016}, "Hirshfeld_charge_e": -0.27, "Hirshfeld_spin": 0.0}, {"part": "Cl", "count": 1, "distances_Å": {"Ru–Cl": 2.335}, "Hirshfeld_charge_e": -0.46, "Hirshfeld_spin": 0.07}, {"part": "Cl", "count": 1, "distances_Å": {"Ru–Cl": 2.323}, "Hirshfeld_charge_e": -0.45, "Hirshfeld_spin": 0.09}], "angles_degrees": {"C–Ru–Cl": [94, 100], "Cl–Ru–Cl": [166]}, "zero_point_energy_eV": 1.01, "harmonic_wavenumbers_cm⁻¹": "81 104 144 149 284 331 572 587 736 1215 1449 1455 3005 3075 3113", "atoms_Å": "Ru 0.000 0.000 0.000; C -0.917 -1.020 -1.477; H -1.409 -0.306 -2.150; H -0.159 -1.576 -2.045; H -1.657 -1.716 -1.075; Cl 1.339 1.221 -1.472; Cl -1.063 -0.922 1.848"}}], "notes_on_the_results": {"doubts": ["The methods disagree on the spin of RuMeCl2⁺: the quintet is lower in PBE0-D3(BJ) and r²SCAN-D4, by up to 0.09 eV. The relaxed RuMeCl2⁺ is taken as the triplet in every method.", "The triplet of RuMeCl lies too close to its quintet to be sure of its spin."]}, "run_times": ["search over shapes, conformers and spins, with the learned potential OrbMol-v2, 2 runs (6 to 7 atoms): 20 to 22 s each on 4 vCPUs (Intel Xeon).", "ωB97X-D3(BJ) relaxations of a neutral species, with its vibrations, and its single points in four functionals and with spin–orbit coupling, and its ions at that structure, its Hartree–Fock orbitals and its dipole in small fields, in PySCF, 5 runs (1 to 7 atoms): 20 to 1,460 s each on 4 vCPUs (AMD EPYC, Intel Xeon).", "CCSD(T) in a quadruple-zeta basis, in PySCF, 6 runs (7 atoms): 827 to 1,432 s each on 16 vCPUs (AMD EPYC, Intel Xeon).", "search over the ions' shapes, conformers and spins, with the learned potential OrbMol-v2, 4 runs (3 to 7 atoms): 21 to 52 s each on 4 vCPUs (AMD EPYC, Intel Xeon).", "ωB97X-D3(BJ) relaxations of a cation, with its vibrations, and its single points in four functionals and with spin–orbit coupling, in PySCF, 5 runs (1 to 7 atoms): 14 to 1,986 s each on 4 vCPUs (AMD EPYC).", "ωB97X-D3(BJ) relaxations of an anion, with its vibrations, and its single points in four functionals and with spin–orbit coupling, in PySCF, 5 runs (1 to 7 atoms): 13 to 1,689 s each on 4 vCPUs (AMD EPYC).", "CCSD(T) in a quadruple-zeta basis, in PySCF, 12 runs (3 to 6 atoms): 269 to 1,084 s each on 8 vCPUs (AMD EPYC, Intel Xeon).", "CCSD(T) in a quadruple-zeta basis, in PySCF, 6 runs (1 to 4 atoms): 6 to 14 s each on 4 vCPUs (AMD EPYC)."]}